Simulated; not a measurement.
{"formula": "AgZnF3", "space_group": "R-3", "property": "vacancy", "of": {"defect": "Ag vacancy", "charge": 0}, "method": {"name": "r²SCAN supercell, relaxed in a fixed cell", "program": "dft", "known_error": "In 25 pure metals the vacancy's energy was 0.3 eV from the measured one on average and up to 1.1 eV off, and five vacancies other than O's in compounds with a gap were 0.2 to 1.1 eV too low; no alloy or metallic compound was checked, and of magnetic compounds only two oxides, whose O vacancies were 0.3 and 0.9 eV too high."}, "notes": ["It is in a supercell of 80 atoms that repeats every 10.8 Å.", "In the compound the chemical potential of Ag is at most its element's, and wherever it is lower, the vacancy costs less by as much.", "Only the neutral defect was calculated, though in a crystal with a gap a charged one may cost less.", "The remaining notes are on the crystal's structure and ground state.", "r²SCAN puts Cu's and Ag's filled d levels too high, so such a compound's gap is typically 1 to 2 eV too narrow, and can close."], "caution": "Some of these results are doubtful; see the notes after them.", "structure": {"cell": {"a": 5.384, "c": 16.433}, "sites": [["Ag", "6c", 0, 0, 0.1438], ["Zn", "6c", 0, 0, 0.3402], ["F", "18f", 0.01, 0.3873, 0.9305]], "relaxed_in": "r²SCAN", "starting_structure": "a calculated one from the Alexandria database"}, "values": {"formation_energy_with_its_atom_put_in_its_element_eV": 1.33, "the_same_with_no_atom_moved_eV": 1.72, "element_as": "fcc Ag (space group Fm-3m)", "change_of_net_moment_muB": 1.0}, "ground_state": {"method": "r²SCAN", "program": "dft", "energy_above_hull_meV_per_atom": 27, "magnetic_order": "none"}, "notes_on_the_results": {"notes": ["Relaxing moves the nearest atoms: 6 F by 0.06 Å outwards.", "The crystal's gap in r²SCAN is 1.82 eV, and the vacancy leaves 1.0 holes in the valence band or near it.", "Many real oxides, nitrides and halides trap a hole on one or two anions beside a cation's vacancy, and a functional without exact exchange tends to spread it. So such a vacancy's empty levels may lie much deeper in the gap, and nothing here shows that it is a shallow acceptor.", "A learned potential (PET-OMat) gave DFT its first guess, and found no other low minimum by pushing the atoms around this vacancy.", "The remaining notes are on the crystal's structure and ground state.", "The crystal lies 27 meV per atom above another structure of this formula, one built by analogy in space group R-3c."]}, "run_times": {"this_property": ["The learned potential PET-OMat, relaxations of a supercell with a vacancy (79 atoms, 1 defect position): 48 s on 16 vCPUs (Intel Xeon).", "r²SCAN relaxation in a fixed cell, 3 runs (9 k-points): from 27 s (79 atoms, 5 steps) to 53 s (79 atoms, spin-polarised, 4 steps) on 16 vCPUs (AMD EPYC), summing to 1.8 min.", "r²SCAN single point, 4 runs (79 atoms, spin-polarised): from 28 s (9 k-points) to 37 s (16 k-points) on 16 vCPUs (AMD EPYC), summing to 2.3 min.", "r²SCAN single point, 2 runs (10 atoms): 5 s (72 k-points) and 6 s (128 k-points) on 4 vCPUs (AMD EPYC).", "Together these used 79 vCPU-minutes.", "Its runs, timed or not, include those on the perfect crystal, but not any shared ones behind its element's energy."]}}